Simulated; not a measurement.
{"formula": "Ba8Pd5Pt", "space_group": "I-4", "property": "plasma frequency and Fermi velocity", "method": {"name": "r²SCAN", "program": "The DFT code and BoltzTraP2 26.3.1", "known_error": "In our tests on 28 metals, its plasma frequencies missed the measured ones by 13% in the median and were mostly too high, most of all in the magnets Fe and FeSn, at 1.7 and 2.6 times the measured."}, "notes": ["BoltzTraP2 interpolated the bands from 1404 irreducible k-points. The sums over the Fermi surface are at 300 K, without spin–orbit coupling. The plasma frequency is Drude's, unscreened. All electrons are taken to have one mean free path λ, which isn't calculated. Correlations that make electrons heavier are left out."], "values": {"plasma_frequency_eV": 1.84, "rms_fermi_velocity_1e5_m_per_s": 3.44, "resistivity_times_mean_free_path_1e-16_ohm_m2": 54.8, "lowest_plasma_frequency_eV": 1.84, "highest_plasma_frequency_eV": 1.85, "resistivity_times_mean_free_path_along_best_axis_1e-16_ohm_m2": 53.9, "resistivity_times_mean_free_path_along_worst_axis_1e-16_ohm_m2": 55.3}, "structure": {"cell": {"a": 9.789, "c": 9.783}, "sites": [["Ba", "8g", 0.0613, 0.3132, 0.9392], ["Ba", "8g", 0.0615, 0.1904, 0.313], ["Pd", "2a", 0, 0, 0], ["Pd", "8g", 0.124, 0.2505, 0.6262], ["Pt", "2c", 0, 0.5, 0.25]], "relaxed_in": "r²SCAN", "starting_structure": "a calculated one from the Alexandria database"}, "ground_state": {"method": "r²SCAN", "program": "dft", "energy_above_hull_meV_per_atom": 27, "magnetic_order": "none"}, "notes_on_the_results": {"notes": ["The plasma frequency is 1.84 eV in the ab plane and 1.85 along c, with a root mean square of 1.84. On their own k-mesh, these sums have 0.37 states per eV and atom at the Fermi level.", "The resistivity times λ is 55.3 × 10⁻¹⁶ Ω m² in the ab plane and 53.9 along c, with a harmonic mean of 54.8."]}, "run_times": {"this_property": ["r²SCAN single point with band energies, 10 runs (14 atoms, 96 k-points): from 21 s (bands at 32 k-points) to 99 s (bands at 320 k-points) on 16 vCPUs, summing to 9.8 min.", "BoltzTraP2, band interpolation and Boltzmann transport, 5 runs (14 atoms, 6 bands): from 3 s (32 irreducible k-points) to 14 s (1,404 irreducible k-points) on 4 vCPUs (AMD EPYC), summing to 28 s.", "Together these used 2.6 vCPU-hours."]}}